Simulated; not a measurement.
{"formula": "C10H6Cl2O2", "space_group": "P2_12_12_1", "property": "orbital make-up of the electronic states", "method": {"name": "r²SCAN+rVV10, with Löwdin's projections of the states", "program": "our DFT code", "known_error": "In our tests on 61 crystals, our DFT code and VASP agreed within 0.05 eV on a centre and 1 point on a share nine times in ten, but another choice of orbitals often changes a share by 10 to 60% of itself, and typically moves a centre by 0.1 eV, or by 0.3 for an early metal's d and 0.7 for a metal's p."}, "notes": ["Our DFT code projects the states on free atoms' orbitals, made orthogonal by Löwdin's method, and our own script averages over energy, so counts and shares are approximate.", "A shell's centre is the mean energy of the middle 80% of its filled states, over all its element's atoms, and its marks are the means around their 10% and 90% points. Its count includes its share of the bonds, so a formally empty shell has one too.", "Energies are from the valence-band top, and states are counted down to −12 eV. A shell may have gaps between its marks, so its centre is a mean and needn't be a level. Weight in a distant band can pull a mark far out, and the centre too.", "The shares of the highest filled and the lowest empty state are means over any states that are degenerate with them. Those within 0.3 eV can differ, since a flatter band nearby can outweigh that state.", "The rest of the states lies in shells that aren't named, such as most elements' outer s, or in no orbital, as between the atoms.", "The remaining notes are on the crystal's structure and ground state.", "In a crystal of molecules, the gap in r²SCAN+rVV10 was typically 35 to 45% narrower than by G₀W₀ in our tests."], "caution": "Some of these results are doubtful; see the notes after them.", "structure": {"cell": {"a": 4.942, "b": 11.243, "c": 15.328}, "sites": [["C", "4a", 0.0273, 0.2419, 0.1842], ["C", "4a", 0.0422, 0.2561, 0.2731], ["C", "4a", 0.0669, 0.5721, 0.9388], ["C", "4a", 0.0874, 0.6021, 0.7569], ["C", "4a", 0.1051, 0.0256, 0.7045], ["C", "4a", 0.1162, 0.0114, 0.6154], ["C", "4a", 0.1063, 0.619, 0.6655], ["C", "4a", 0.2066, 0.3054, 0.129], ["C", "4a", 0.2303, 0.3342, 0.3126], ["C", "4a", 0.245, 0.3519, 0.4036], ["H", "4a", 0.0274, 0.2484, 0.0254], ["H", "4a", 0.0611, 0.5583, 1.0087], ["H", "4a", 0.1041, 0.305, 0.4455], ["H", "4a", 0.2476, 0.9796, 0.7463], ["H", "4a", 0.2331, 0.3704, 0.817], ["H", "4a", 0.2681, 0.9538, 0.5871], ["O", "4a", 0.1471, 0.6701, 0.3578], ["O", "4a", 0.1939, 0.2898, 0.0418], ["Cl", "4a", 0.1068, 0.0425, 0.9044], ["Cl", "4a", 0.1809, 0.6734, 0.1646]], "relaxed_in": "r²SCAN+rVV10", "starting_structure": "a measured one from the Crystallography Open Database"}, "values": {"filled_shells": {"C 2p": {"electrons_per_atom": 2.7, "centre_eV": -5.38, "lower_mark_eV": -10.1, "upper_mark_eV": -1.1}, "H 1s": {"electrons_per_atom": 0.6, "centre_eV": -6.61, "lower_mark_eV": -10.7, "upper_mark_eV": -3.5}, "O 2p": {"electrons_per_atom": 4.6, "centre_eV": -5.83, "lower_mark_eV": -10.3, "upper_mark_eV": -2.4}, "Cl 3p": {"electrons_per_atom": 5.0, "centre_eV": -3.88, "lower_mark_eV": -7.1, "upper_mark_eV": -2.2}}, "shares_within_0.3_eV_of_the_valence_band_top_percent": {"C 2p": 76, "Cl 3p": 15, "O 2p": 8, "the rest": 1}, "shares_within_0.3_eV_of_the_conduction_band_bottom_percent": {"C 2p": 87, "O 2p": 4, "Cl 3p": 3, "H 1s": 1, "the rest": 5}, "shares_of_the_highest_filled_state_percent": {"C 2p": 74, "Cl 3p": 16, "O 2p": 9, "the rest": 1}, "shares_of_the_lowest_empty_state_percent": {"C 2p": 86, "O 2p": 5, "Cl 3p": 3, "the rest": 6}}, "ground_state": {"method": "r²SCAN+rVV10", "program": "our DFT code", "energy_above_hull_meV_per_atom": 251, "magnetic_order": "none"}, "notes_on_the_results": {"notes": ["What a shell has below the lowest energy that is counted, as in the 2s bands of N, O and F, is left out, so its count can be short. That limit may run through a band here, so the marks and centres of C 2p, H 1s and O 2p may depend on it.", "The remaining notes are on the crystal's structure and ground state.", "Its volume ends 6% smaller than in the measured structure from which it began. The calculation leaves out thermal and zero-point expansion."]}, "run_times": {"this_property": ["Our DFT code, r²SCAN+rVV10 single point with density of states (80 atoms, 45 k-points, 220-point k-mesh for the density of states): 7.1 min on 16 vCPUs (Intel Xeon)."]}}